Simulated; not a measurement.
{"formula": "V3Ga", "space_group": "Pm-3n", "property": "relaxed structure and ground state", "method": {"name": "PBE+D3", "program": "dft", "in_general": "The crystal is relaxed with density functional theory in a plane-wave PAW code, using PBE+D3, with spin. That is PBE, a GGA functional, with the D3(BJ) correction for dispersion forces. DFT starts from a learned potential's guess (PET-MAD or PET-OMat) where that lies near the starting structure, and from the starting structure too where the guess goes far. A few collinear magnetic orders are tried wherever a moment survives, and the relaxation keeps the starting symmetry unless such an order lowers it. All this is at 0 K, for perfectly ordered crystals, without zero-point energy, spin–orbit coupling or a Hubbard U."}, "caution": "Some of these results are doubtful; see the notes after them.", "structure": {"cell": {"a": 4.716}, "sites": [["V", "6c", 0.25, 0, 0.5], ["Ga", "2a", 0, 0, 0]], "relaxed_in": "PBE+D3", "starting_structure": "a calculated one from the Materials Project", "before_relaxation": {"space_group": "Pm-3n", "cell": {"a": 4.764}, "sites": [["V", "6c", 0.25, 0, 0.5], ["Ga", "2a", 0, 0, 0]]}}, "values": {"volume_Å3_per_atom": 13.11, "density_g_per_cm3": 7.05, "formation_energy_eV_per_atom": -0.194, "band_gap_eV": 0.0, "magnetic_order": "ferromagnetic", "net_spin_moment_μB_per_formula_unit": 0.48, "largest_atomic_spin_moment_μB": 0.11}, "notes_on_the_results": {"notes": ["Relaxed V₃Ga: space group Pm-3n, 8 atoms in the primitive cell, 13.11 Å³ per atom, 7.05 g/cm³", "Neighbours: V has 10 V (2 at 2.36 and 8 at 2.89 Å) and 4 Ga at 2.64 Å. Ga has 12 V at 2.64 Å [icosahedron].", "Formation energy: −0.194 eV per atom, from bcc V (space group Im-3m) and α-Ga (space group Cmce).", "Magnetism: undecided, since the lowest states are too close to rank with confidence. One has no moments, and the results here are for another, which is ferromagnetic, with a net moment of 0.48 μB per formula unit (μ₀M = 0.106 T). The moments within atomic spheres, whose radii are about 0.4 of each atom's shortest bond and so grow with it, are V 0.11 μB. DFT often gives a metal weak moments that the real one lacks, so these may not be real.", "This is the lowest state found from seven collinear starts. On the structure relaxed from parallel spins, rougher runs with fewer k-points give the states these energies in meV per V: parallel, 0; no moments, +0.5. With the full k-points, and relaxed only where that promised a gain, the best other state lies 0.6 meV per V higher.", "Band gap (PBE+D3): none, so it is a metal. The density of states at the Fermi level, averaged over about 0.1 eV, is 1.93 per eV per atom. Its spin polarisation is 11%, in favour of the majority spin."]}, "run_times": {"this_calculation": ["PBE+D3 single point, 10 runs: from 4 s (8 atoms, 500 k-points, light settings) to 17 s (16 atoms, 250 k-points, spin-polarised, light settings) on 4 vCPUs (AMD EPYC), summing to 80 s.", "PBE+D3 single point (16 atoms, 6×6×6 k-mesh, spin-polarised, light settings): 4 s on 16 vCPUs (AMD EPYC).", "PBE+D3 relaxation (8 atoms, 500 k-points, spin-polarised, 5 steps): 9 s on 4 vCPUs (AMD EPYC).", "PBE+D3 single point with band energies, 2 runs (8 atoms, 864 k-points, bands at 85 k-points, spin-polarised): 11 to 16 s each on 4 vCPUs (AMD EPYC).", "s-dftd3, D3 dispersion energies at several volumes (8 atoms): 1 s on 4 vCPUs (AMD EPYC).", "Together these used 8.9 vCPU-minutes."]}}